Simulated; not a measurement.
{"formula": "CH3LiO3", "space_group": "Pna2_1", "property": "infrared spectrum", "method": {"name": "r²SCAN+rVV10, from the harmonic vibrations at Γ and the Born charges, with the response to a field in r²SCAN", "program": "dft", "known_error": "In our tests of r²SCAN on 200 measured infrared and Raman lines of 41 crystals, half of the frequencies were within 1.6% and nine in ten within 7%, soft ones worst, but no intensity was compared with a measurement."}, "notes": ["By symmetry, the optical modes are 24A2, seen in Raman spectra alone; and 23A1 + 23B1 + 23B2, seen in both Raman and infrared spectra.", "Only a few kinds of bond are examined in naming a mode's motion, so it may also stretch others.", "The lines are at their harmonic, transverse frequencies. Stability away from Γ wasn't calculated. Intensities are areas, averaged over directions and for a mole of the formula as it's written. A relative one has the largest as 100, and is null where symmetry forbids the line. Brackets give the direction of the field that is absorbed. Only the main shares of the kinetic energy are given.", "Harmonic stretches of bonds to H lie several per cent above the real ones.", "The remaining notes are on the crystal's structure and ground state.", "The gap in r²SCAN+rVV10 is typically 20 to 30% too narrow, by our tests."], "values": {"infrared_active_lines": 69, "strongest_line_cm-1": 3158, "its_intensity_km_per_mol": 1607, "total_intensity_km_per_mol": 5954, "highest_polar_longitudinal_frequency_cm-1": 3494, "lines": [{"frequency_cm-1": 43, "symmetry": "B1 (∥ a)", "relative_intensity": 0, "raman_active": true, "kinetic_energy": "O 77%"}, {"frequency_cm-1": 49, "symmetry": "A2", "relative_intensity": null, "raman_active": true, "kinetic_energy": "O 65%, C 22%", "motion": "shifts HCO₂ groups"}, {"frequency_cm-1": 75, "symmetry": "A2", "relative_intensity": null, "raman_active": true, "kinetic_energy": "O 90%"}, {"frequency_cm-1": 84, "symmetry": "B2 (∥ b)", "relative_intensity": 0, "raman_active": true, "kinetic_energy": "O 71%, C 20%", "motion": "shifts HCO₂ groups"}, {"frequency_cm-1": 87, "symmetry": "A1 (∥ c)", "relative_intensity": 0, "raman_active": true, "kinetic_energy": "O 65%, C 29%", "motion": "shifts HCO₂ groups"}, {"frequency_cm-1": 105, "symmetry": "B1 (∥ a)", "relative_intensity": 0, "raman_active": true, "kinetic_energy": "O 89%", "motion": "turns HCO₂ groups"}, {"frequency_cm-1": 112, "symmetry": "A1 (∥ c)", "relative_intensity": 0, "raman_active": true, "kinetic_energy": "O 89%"}, {"frequency_cm-1": 114, "symmetry": "B2 (∥ b)", "relative_intensity": 0, "raman_active": true, "kinetic_energy": "O 78%", "motion": "turns HCO₂ groups"}, {"frequency_cm-1": 117, "symmetry": "A2", "relative_intensity": null, "raman_active": true, "kinetic_energy": "O 71%, C 21%", "motion": "shifts HCO₂ groups"}, {"frequency_cm-1": 131, "symmetry": "A1 (∥ c)", "relative_intensity": 0, "raman_active": true, "kinetic_energy": "O 83%"}, {"frequency_cm-1": 133, "symmetry": "B2 (∥ b)", "relative_intensity": 0, "raman_active": true, "kinetic_energy": "O 66%, C 24%", "motion": "shifts HCO₂ groups"}, {"frequency_cm-1": 133, "symmetry": "B1 (∥ a)", "relative_intensity": 0, "raman_active": true, "kinetic_energy": "O 63%, C 26%", "motion": "shifts HCO₂ groups"}, {"frequency_cm-1": 137, "symmetry": "A2", "relative_intensity": null, "raman_active": true, "kinetic_energy": "O 86%"}, {"frequency_cm-1": 156, "symmetry": "A1 (∥ c)", "relative_intensity": 0, "raman_active": true, "kinetic_energy": "O 82%"}, {"frequency_cm-1": 173, "symmetry": "B1 (∥ a)", "relative_intensity": 0, "raman_active": true, "kinetic_energy": "O 51%, C 28%, H 15%"}, {"frequency_cm-1": 179, "symmetry": "B2 (∥ b)", "relative_intensity": 0, "raman_active": true, "kinetic_energy": "O 82%"}, {"frequency_cm-1": 179, "symmetry": "A2", "relative_intensity": null, "raman_active": true, "kinetic_energy": "O 68%, C 19%"}, {"frequency_cm-1": 186, "symmetry": "A1 (∥ c)", "relative_intensity": 0, "raman_active": true, "kinetic_energy": "O 57%, C 22%", "motion": "turns HCO₂ groups"}, {"frequency_cm-1": 187, "symmetry": "B2 (∥ b)", "relative_intensity": 0, "raman_active": true, "kinetic_energy": "O 38%, C 32%, H 26%", "motion": "turns HCO₂ groups"}, {"frequency_cm-1": 194, "symmetry": "B1 (∥ a)", "relative_intensity": 0, "raman_active": true, "kinetic_energy": "O 71%"}, {"frequency_cm-1": 197, "symmetry": "A2", "relative_intensity": null, "raman_active": true, "kinetic_energy": "O 61%, H 18%, C 17%", "motion": "turns HCO₂ groups"}, {"frequency_cm-1": 212, "symmetry": "A1 (∥ c)", "relative_intensity": 0, "raman_active": true, "kinetic_energy": "O 52%, H 27%, C 19%", "motion": "turns HCO₂ groups"}, {"frequency_cm-1": 237, "symmetry": "A2", "relative_intensity": null, "raman_active": true, "kinetic_energy": "O 76%, Li 16%", "motion": "shifts H₂O groups"}, {"frequency_cm-1": 243, "symmetry": "B1 (∥ a)", "relative_intensity": 0, "raman_active": true, "kinetic_energy": "O 61%, H 24%", "motion": "turns HCO₂ groups"}, {"frequency_cm-1": 244, "symmetry": "A1 (∥ c)", "relative_intensity": 0, "raman_active": true, "kinetic_energy": "O 78%"}, {"frequency_cm-1": 245, "symmetry": "B2 (∥ b)", "relative_intensity": 3, "raman_active": true, "kinetic_energy": "O 73%, H 17%"}, {"frequency_cm-1": 251, "symmetry": "A2", "relative_intensity": null, "raman_active": true, "kinetic_energy": "O 53%, H 26%, C 17%", "motion": "turns HCO₂ groups"}, {"frequency_cm-1": 277, "symmetry": "B2 (∥ b)", "relative_intensity": 0, "raman_active": true, "kinetic_energy": "O 88%", "motion": "shifts H₂O groups"}, {"frequency_cm-1": 279, "symmetry": "B1 (∥ a)", "relative_intensity": 1, "raman_active": true, "kinetic_energy": "O 90%", "motion": "shifts H₂O groups"}, {"frequency_cm-1": 287, "symmetry": "A2", "relative_intensity": null, "raman_active": true, "kinetic_energy": "O 80%"}, {"frequency_cm-1": 292, "symmetry": "B2 (∥ b)", "relative_intensity": 0, "raman_active": true, "kinetic_energy": "O 91%", "motion": "turns HCO₂ groups"}, {"frequency_cm-1": 315, "symmetry": "A1 (∥ c)", "relative_intensity": 3, "raman_active": true, "kinetic_energy": "O 76%"}, {"frequency_cm-1": 318, "symmetry": "B1 (∥ a)", "relative_intensity": 3, "raman_active": true, "kinetic_energy": "O 90%", "motion": "turns HCO₂ groups"}, {"frequency_cm-1": 459, "symmetry": "A2", "relative_intensity": null, "raman_active": true, "kinetic_energy": "Li 82%"}, {"frequency_cm-1": 461, "symmetry": "A1 (∥ c)", "relative_intensity": 7, "raman_active": true, "kinetic_energy": "Li 80%"}, {"frequency_cm-1": 466, "symmetry": "B1 (∥ a)", "relative_intensity": 1, "raman_active": true, "kinetic_energy": "Li 79%, O 16%"}, {"frequency_cm-1": 467, "symmetry": "B2 (∥ b)", "relative_intensity": 8, "raman_active": true, "kinetic_energy": "Li 76%, O 21%"}, {"frequency_cm-1": 468, "symmetry": "A2", "relative_intensity": null, "raman_active": true, "kinetic_energy": "Li 86%"}, {"frequency_cm-1": 470, "symmetry": "A1 (∥ c)", "relative_intensity": 2, "raman_active": true, "kinetic_energy": "Li 80%, O 17%"}, {"frequency_cm-1": 484, "symmetry": "A1 (∥ c)", "relative_intensity": 0, "raman_active": true, "kinetic_energy": "Li 81%, O 18%"}, {"frequency_cm-1": 491, "symmetry": "B1 (∥ a)", "relative_intensity": 5, "raman_active": true, "kinetic_energy": "Li 86%"}, {"frequency_cm-1": 501, "symmetry": "B2 (∥ b)", "relative_intensity": 1, "raman_active": true, "kinetic_energy": "Li 89%"}, {"frequency_cm-1": 503, "symmetry": "A2", "relative_intensity": null, "raman_active": true, "kinetic_energy": "Li 72%, O 26%"}, {"frequency_cm-1": 515, "symmetry": "B1 (∥ a)", "relative_intensity": 4, "raman_active": true, "kinetic_energy": "Li 89%"}, {"frequency_cm-1": 532, "symmetry": "B2 (∥ b)", "relative_intensity": 0, "raman_active": true, "kinetic_energy": "Li 83%"}, {"frequency_cm-1": 636, "symmetry": "A1 (∥ c)", "relative_intensity": 0, "raman_active": true, "kinetic_energy": "H 96%", "motion": "turns H₂O groups"}, {"frequency_cm-1": 637, "symmetry": "A2", "relative_intensity": null, "raman_active": true, "kinetic_energy": "H 96%", "motion": "turns H₂O groups"}, {"frequency_cm-1": 724, "symmetry": "A2", "relative_intensity": null, "raman_active": true, "kinetic_energy": "H 92%", "motion": "turns H₂O groups"}, {"frequency_cm-1": 728, "symmetry": "A1 (∥ c)", "relative_intensity": 12, "raman_active": true, "kinetic_energy": "H 92%", "motion": "turns H₂O groups"}, {"frequency_cm-1": 737, "symmetry": "B1 (∥ a)", "relative_intensity": 9, "raman_active": true, "kinetic_energy": "H 85%", "motion": "turns H₂O groups"}, {"frequency_cm-1": 764, "symmetry": "B2 (∥ b)", "relative_intensity": 1, "raman_active": true, "kinetic_energy": "H 86%", "motion": "turns H₂O groups"}, {"frequency_cm-1": 795, "symmetry": "B2 (∥ b)", "relative_intensity": 0, "raman_active": true, "kinetic_energy": "O 72%, C 21%", "motion": "bends HCO₂ groups"}, {"frequency_cm-1": 795, "symmetry": "A1 (∥ c)", "relative_intensity": 2, "raman_active": true, "kinetic_energy": "O 75%, C 21%", "motion": "bends HCO₂ groups"}, {"frequency_cm-1": 804, "symmetry": "B1 (∥ a)", "relative_intensity": 0, "raman_active": true, "kinetic_energy": "O 69%, C 20%", "motion": "bends HCO₂ groups"}, {"frequency_cm-1": 805, "symmetry": "A2", "relative_intensity": null, "raman_active": true, "kinetic_energy": "O 76%, C 19%", "motion": "bends HCO₂ groups"}, {"frequency_cm-1": 885, "symmetry": "B2 (∥ b)", "relative_intensity": 8, "raman_active": true, "kinetic_energy": "H 91%", "motion": "turns H₂O groups"}, {"frequency_cm-1": 887, "symmetry": "B1 (∥ a)", "relative_intensity": 0, "raman_active": true, "kinetic_energy": "H 91%", "motion": "turns H₂O groups"}, {"frequency_cm-1": 909, "symmetry": "A1 (∥ c)", "relative_intensity": 3, "raman_active": true, "kinetic_energy": "H 96%", "motion": "turns H₂O groups"}, {"frequency_cm-1": 913, "symmetry": "A2", "relative_intensity": null, "raman_active": true, "kinetic_energy": "H 96%", "motion": "turns H₂O groups"}, {"frequency_cm-1": 976, "symmetry": "B2 (∥ b)", "relative_intensity": 0, "raman_active": true, "kinetic_energy": "H 97%", "motion": "turns H₂O groups"}, {"frequency_cm-1": 983, "symmetry": "B1 (∥ a)", "relative_intensity": 1, "raman_active": true, "kinetic_energy": "H 98%", "motion": "turns H₂O groups"}, {"frequency_cm-1": 1064, "symmetry": "A2", "relative_intensity": null, "raman_active": true, "kinetic_energy": "H 56%, C 38%", "motion": "bends HCO₂ groups"}, {"frequency_cm-1": 1065, "symmetry": "B1 (∥ a)", "relative_intensity": 0, "raman_active": true, "kinetic_energy": "H 56%, C 38%", "motion": "bends HCO₂ groups"}, {"frequency_cm-1": 1065, "symmetry": "B2 (∥ b)", "relative_intensity": 0, "raman_active": true, "kinetic_energy": "H 56%, C 38%", "motion": "bends HCO₂ groups"}, {"frequency_cm-1": 1066, "symmetry": "A1 (∥ c)", "relative_intensity": 0, "raman_active": true, "kinetic_energy": "H 56%, C 38%", "motion": "bends HCO₂ groups"}, {"frequency_cm-1": 1385, "symmetry": "A1 (∥ c)", "relative_intensity": 11, "raman_active": true, "kinetic_energy": "O 50%, C 37%", "motion": "stretches C–O symmetrically"}, {"frequency_cm-1": 1385, "symmetry": "B2 (∥ b)", "relative_intensity": 0, "raman_active": true, "kinetic_energy": "O 48%, C 35%, H 17%", "motion": "stretches C–O symmetrically"}, {"frequency_cm-1": 1392, "symmetry": "B1 (∥ a)", "relative_intensity": 3, "raman_active": true, "kinetic_energy": "O 51%, C 37%", "motion": "stretches C–O symmetrically"}, {"frequency_cm-1": 1393, "symmetry": "A2", "relative_intensity": null, "raman_active": true, "kinetic_energy": "O 42%, C 29%, H 29%", "motion": "stretches C–O symmetrically"}, {"frequency_cm-1": 1400, "symmetry": "A1 (∥ c)", "relative_intensity": 2, "raman_active": true, "kinetic_energy": "H 74%, O 19%", "motion": "bends HCO₂ groups"}, {"frequency_cm-1": 1402, "symmetry": "B1 (∥ a)", "relative_intensity": 4, "raman_active": true, "kinetic_energy": "H 77%, O 18%", "motion": "bends HCO₂ groups"}, {"frequency_cm-1": 1403, "symmetry": "B2 (∥ b)", "relative_intensity": 0, "raman_active": true, "kinetic_energy": "H 72%, O 20%", "motion": "bends HCO₂ groups"}, {"frequency_cm-1": 1408, "symmetry": "A2", "relative_intensity": null, "raman_active": true, "kinetic_energy": "H 63%, O 24%", "motion": "bends HCO₂ groups"}, {"frequency_cm-1": 1608, "symmetry": "A1 (∥ c)", "relative_intensity": 45, "raman_active": true, "kinetic_energy": "C 67%, O 23%", "motion": "stretches C–O antisymmetrically"}, {"frequency_cm-1": 1609, "symmetry": "B2 (∥ b)", "relative_intensity": 0, "raman_active": true, "kinetic_energy": "C 68%, O 23%", "motion": "stretches C–O antisymmetrically"}, {"frequency_cm-1": 1616, "symmetry": "B1 (∥ a)", "relative_intensity": 26, "raman_active": true, "kinetic_energy": "C 68%, O 23%", "motion": "stretches C–O antisymmetrically"}, {"frequency_cm-1": 1636, "symmetry": "A2", "relative_intensity": null, "raman_active": true, "kinetic_energy": "C 62%, O 24%", "motion": "stretches C–O antisymmetrically"}, {"frequency_cm-1": 1656, "symmetry": "B1 (∥ a)", "relative_intensity": 4, "raman_active": true, "kinetic_energy": "H 93%", "motion": "bends H₂O groups"}, {"frequency_cm-1": 1658, "symmetry": "B2 (∥ b)", "relative_intensity": 2, "raman_active": true, "kinetic_energy": "H 94%", "motion": "bends H₂O groups"}, {"frequency_cm-1": 1698, "symmetry": "A1 (∥ c)", "relative_intensity": 0, "raman_active": true, "kinetic_energy": "H 95%", "motion": "bends H₂O groups"}, {"frequency_cm-1": 1708, "symmetry": "A2", "relative_intensity": null, "raman_active": true, "kinetic_energy": "H 86%", "motion": "bends H₂O groups"}, {"frequency_cm-1": 2962, "symmetry": "A1 (∥ c)", "relative_intensity": 3, "raman_active": true, "kinetic_energy": "H 92%", "motion": "stretches C–H"}, {"frequency_cm-1": 2962, "symmetry": "B1 (∥ a)", "relative_intensity": 1, "raman_active": true, "kinetic_energy": "H 92%", "motion": "stretches C–H"}, {"frequency_cm-1": 2962, "symmetry": "B2 (∥ b)", "relative_intensity": 0, "raman_active": true, "kinetic_energy": "H 92%", "motion": "stretches C–H"}, {"frequency_cm-1": 2963, "symmetry": "A2", "relative_intensity": null, "raman_active": true, "kinetic_energy": "H 92%", "motion": "stretches C–H"}, {"frequency_cm-1": 3158, "symmetry": "B1 (∥ a)", "relative_intensity": 100, "raman_active": true, "kinetic_energy": "H 93%", "motion": "stretches O–H"}, {"frequency_cm-1": 3171, "symmetry": "A1 (∥ c)", "relative_intensity": 8, "raman_active": true, "kinetic_energy": "H 95%", "motion": "stretches O–H"}, {"frequency_cm-1": 3181, "symmetry": "B2 (∥ b)", "relative_intensity": 0, "raman_active": true, "kinetic_energy": "H 93%", "motion": "stretches O–H"}, {"frequency_cm-1": 3213, "symmetry": "A2", "relative_intensity": null, "raman_active": true, "kinetic_energy": "H 95%", "motion": "stretches O–H"}, {"frequency_cm-1": 3361, "symmetry": "A1 (∥ c)", "relative_intensity": 65, "raman_active": true, "kinetic_energy": "H 93%", "motion": "stretches O–H"}, {"frequency_cm-1": 3365, "symmetry": "A2", "relative_intensity": null, "raman_active": true, "kinetic_energy": "H 93%", "motion": "stretches O–H"}, {"frequency_cm-1": 3484, "symmetry": "B2 (∥ b)", "relative_intensity": 12, "raman_active": true, "kinetic_energy": "H 94%", "motion": "stretches O–H"}, {"frequency_cm-1": 3484, "symmetry": "B1 (∥ a)", "relative_intensity": 3, "raman_active": true, "kinetic_energy": "H 94%", "motion": "stretches O–H"}]}, "structure": {"cell": {"a": 9.917, "b": 6.206, "c": 4.759}, "sites": [["Li", "4a", 0.0515, 0.114, 0], ["H", "4a", 0.0196, 0.5197, 0.3843], ["H", "4a", 0.1275, 0.6038, 0.6046], ["H", "4a", 0.2087, 0.6482, 0.1068], ["C", "4a", 0.2008, 0.1083, 0.4821], ["O", "4a", 0.0301, 0.6055, 0.5561], ["O", "4a", 0.0917, 0.0815, 0.6115], ["O", "4a", 0.2142, 0.0943, 0.2199]], "relaxed_in": "r²SCAN+rVV10", "starting_structure": "a calculated one from the Materials Project"}, "ground_state": {"method": "r²SCAN+rVV10", "program": "dft", "energy_above_hull_meV_per_atom": 68, "magnetic_order": "none"}, "notes_on_the_results": {"notes": ["The Born charges, as means over directions and each element's atoms, are 1.02 for Li, 0.41 for H, 1.53 for C and −1.26 for O. A line's dipole needn't follow from the mean Born charges, since their principal values run from −0.23 to 1.43 for H, from 0.27 to 2.96 for C and from −2.30 to −0.58 for O."]}, "run_times": {"this_property": ["r²SCAN+rVV10 finite-difference Γ-point phonons with their ground state (32 atoms, 36 k-points): 2.5 min on 16 vCPUs (AMD EPYC).", "r²SCAN DFPT permittivity and Born charges with their ground state (32 atoms, 36 k-points, further k-points of its own for the field's response): 11 s on 16 vCPUs (AMD EPYC).", "Together these used 42 vCPU-minutes."]}}